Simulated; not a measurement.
{"formula": "SrMnGa2Ge", "space_group": "P4/mmm", "property": "magnetocrystalline anisotropy and orbital moments", "method": {"name": "r²SCAN with spin–orbit coupling, in the projected form, by second variation, summed by tetrahedra", "program": "dft", "known_error": "On 20 ferromagnetic metals in our tests, given their measured structures and orders, it had the measured easy direction for 16 and the anisotropy constant within a factor of two for 10, but another order can reverse its sign. r²SCAN has no unique form for spins that can tilt. On 60 random magnets with small cells, in the DFT code but with smearing, older PAW data and coarser k-meshes, the spin–orbit part in its multicollinear form, which we trust less, differed from the projected form's by a median of 21%, and had the other sign for 6. In the projected form, second variation came within 10% of self-consistent runs for 56 of the 58 of those that had both."}, "notes": ["The anisotropy is for 0 K, and includes the dipolar energy. We haven't tested the orbital moments against measurements.", "The remaining notes are on the crystal's structure and ground state.", "r²SCAN can give a metal moments that are too large, or that the real one lacks, and can choose the wrong order."], "values": {"anisotropy_constant_MJ_per_m3": 0.071, "anisotropy_energy_meV_per_magnetic_atom": 0.047, "easy_axis": "c", "direction_is_clear_of_the_k_point_error": true, "orbital_moments_μB": {"spins along c": {"Mn": 0.01}, "spins along a": {"Mn": 0.014}}}, "structure": {"cell": {"a": 4.728, "c": 4.701}, "sites": [["Sr", "1a", 0, 0, 0], ["Mn", "1d", 0.5, 0.5, 0.5], ["Ga", "2e", 0, 0.5, 0.5], ["Ge", "1c", 0.5, 0.5, 0]], "relaxed_in": "r²SCAN", "starting_structure": "a calculated one from the Alexandria database"}, "ground_state": {"method": "r²SCAN", "program": "dft", "energy_above_hull_meV_per_atom": 197, "magnetic_order": "antiferromagnetic"}, "notes_on_the_results": {"notes": ["In the calculated order, spins are opposed in all of the Mn–Mn pairs at 4.70 Å and in all at 4.73 Å. The real crystal's pattern can be another.", "Spin–orbit coupling is added to the collinear state by second variation. In r²SCAN the spin moments within atomic spheres are Mn ±2.42 μB.", "The easy axis is c. Spins at right angles to it, along a, cost 0.047 meV per magnetic atom more, so K = 0.071 MJ/m³, to within about 0.009 from the k-points and how they are summed.", "In meV per magnetic atom, the energy along a less that along c is made of +0.057 from spin–orbit coupling in second variation with smearing, −0.010 from removing the smearing and +0.000 from the dipolar fields between the atoms (without a sample's shape). Half the change in each element's spin–orbit energy is Sr −0.020, Mn −0.010, Ga −0.052, Ge +0.135. That splits what two elements cause together equally between them, and would add up to the first part if second order were exact.", "Orbital moments are means over a site's atoms, projected on orthogonalised (Löwdin) atomic orbitals, in second variation, and positive where parallel to the atom's spin.", "The dipolar part is summed over the spin density of the run without spin–orbit coupling. It leaves out each atom's field on itself, taking an atom to be all the points that lie nearest to it.", "In its projected form, r²SCAN sees the spin density only along the direction that is being tested, so a tilt of the spins away from that direction has no exchange field.", "The finest k-mesh has 1,728 points. The directions' energies are summed on it by tetrahedra, which have no smearing but converge more slowly with the k-mesh. The density, the spin and orbital moments and the elements' shares have a Gaussian smearing of 0.1 eV. The PAW data and the cutoff, of 528 eV, are the defaults of the DFT code."]}, "run_times": {"this_property": ["r²SCAN single point (10 atoms, 6×6×6 k-mesh, spin-polarised): 12 s on 4 vCPUs (Intel Xeon).", "NumPy and SciPy, dipolar sum over the spin density: 3 s on 4 vCPUs (Intel Xeon).", "r²SCAN single point with force-theorem magnetic anisotropy, continued from the converged state (10 atoms, 6×6×6 k-mesh, 12×12×12 k-mesh for the non-self-consistent bands, spin-polarised): 2.5 min on 4 vCPUs (Intel Xeon).", "Together these used 11 vCPU-minutes."]}}